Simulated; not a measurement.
{"film": "amorphous InGaZnO₄ of low density (5.24 g/cm³)", "defect": "one added H", "series": "Added H atoms in amorphous InGaZnO₄ of low density (5.24 g/cm³), from site to site", "method": "Plane-wave PAW DFT in our DFT code, at the one k-point (¼, ¼, ¼) and at the film's own fixed lattice. r²SCAN found the structures, with the middle of a smooth cutoff at 330 eV in the searches and then at 540 eV. HSE06, DD-PBE0 and HISS are single points at those structures, at 510 eV. DD-PBE0 has 1/ε∞ = 0.307 of exact exchange, by the film's calculated ε∞, and HISS is a double range-separated hybrid. An even number of electrons was relaxed without spin, and then tested for a lower magnetic state in r²SCAN, but in the hybrids only at saddles with a narrow gap. \"HSE06, relaxed\" is no single point, but has each structure converged again in HSE06. At each charge DFT relaxed starting structures about the site, and for a full shell that stayed there a learned potential proposed more. The lowest form at the site was taken, which needn't be the lowest in the cell. Where hops were searched, it then settled, step by step, into any lower minimum that it reaches with its electrons kept, either over less than 0.2 eV or, if that minimum is no hop away, by a way no higher than its lowest hop. Values are for the settled form unless they say otherwise. H was searched throughout one sphere, of radius 3.5 Å about an O, so its forms lie at different places. At +1 it's a hydroxyl. At −1 it was searched as H⁻ on metal, and separately as a hydroxyl beside two electrons that metals trap within 4.2 Å of the H, and a level takes the lower of those in each method unless it says otherwise. That second search mostly began by drawing two metals together as the O between them made way. It had no learned potential, hops or settling, so how fast its form arises is unknown, and charge 0 wasn't started from it. A hop moves an O or H by over 1.5 Å to another site, or changes what an H is bonded to. It keeps any trapped electrons at every minimum and saddle on its way, and in r²SCAN has a barrier back of at least 0.15 eV. Its barrier is r²SCAN's highest saddle over the start, with no zero-point energy or correction for images. Where it has several, those within 0.1 eV of that one were tested too, and some lower ones, as where its prefactor is large. Its rate adds the waiting time over any of them that lengthens the wait by a quarter or more in some method. An untested one may still be the slowest. A rate is along that one way, and counts no time in any minimum but the start. A hop's end may fall further. A single hop may be undone, so these aren't the activation energies of diffusion. Climbing-image nudged elastic bands (NEBs) ran towards the likeliest neighbouring minima. A saddle was sought at each hump, and any that converged was relaxed down both sides, until saddles, or NEBs with no hump, joined the two ends, or a few rounds had run. The lowest hops found are given, with each sort of end in turn. Rates are from harmonic transition-state theory with quantum modes and no thermal expansion, times Skodje and Truhlar's tunnelling factor for a parabolic barrier. A prefactor is one saddle's rate divided by exp(−barrier/kT), so it includes the zero-point energy, which the barrier leaves out. Every method's rate has r²SCAN's prefactor, in which any other mode within 15 cm⁻¹ of zero counts as 15. The modes are the whole cell's, at the lower cutoff. Structures and charges are r²SCAN's. In, Ga and Zn count as bonded to O within 2.65, 2.35 and 2.5 Å, and to H within 2.45, 2.2 and 2.25. A bond to O is broken or made if it passes that by 0.15 Å on both sides. Coordinates are in Å from the O, the vacant site, the H or the middle of two H.", "film's_making": "The film is modelled by 8 cubic, periodic and stoichiometric cells of 168 atoms, with no surface and no hydrogen of their own. A learned potential cooled each from a melt, at 10 K/ps from 1,900 to 700 K, in a swollen box that it then released, which left it less dense, with wider voids. r²SCAN relaxed the cells to zero pressure, though a cube keeps a shear stress of about 1 GPa, and aged them: it put a vacancy (neutral, and +2) or a proton at each O, or a hydride beside each metal atom, relaxed, undid that and relaxed again, and kept any form that was over 0.04 eV lower with no O–O or metal–metal bond. A wider search can still find lower ones. A sputtered or ALD film isn't made so, and its structure may differ.", "known_errors": "At 34 sites r²SCAN's search was repeated with twice the effort and another seed. Of their 50 lowest barriers, 37 stayed within 0.05 eV. The rest moved by a median of 24%, and three several-fold, mostly as the defect began in another form. At the full cutoff and with opposite finite differences, 12 hops' r²SCAN prefactors moved by 0.08 of a decade (root mean square; 20%), but the harmonic approximation itself wasn't tested. Converged again in cells eight times as large, in r²SCAN at the lower cutoff, 61 barriers moved by 0.10 eV (root mean square; 12% of their mean), and most where the defect rearranges the film widely. Nine more had saddles whose filled level lay over r²SCAN's conduction edge or within 0.3 eV of it, and at least four of those ionised. Even with their electrons kept at the defect, the nine fell by 25% on average (17% in HSE06 at those structures), and two by over 75%. At the same structures, 31 r²SCAN barriers differed in VASP by 0.05 eV (root mean square; 6%). Against the RPA at the same structures, 36 barriers of defects with H were on average 12% lower in r²SCAN, and 7 to 8% in HSE06 and DD-PBE0, while HISS's scattered by 12%. For 24 of bare vacancies, the root mean square difference was 5% in HSE06 and DD-PBE0, 10% in r²SCAN and 14% in HISS. ", "lab_check": "We found no measurement of single hops in a film, or of H⁻'s, so only H⁺'s long-range diffusion was tested. For H⁺ in crystalline In₂O₃, HSE06's diffusivity at 450 °C was 6 times the measured one, within our bar of 30 times, but its activation energy was 44% (0.21 eV) too high, which misses our bar of 25%. In amorphous InGaZnO₄, HSE06's diffusivity (a geometric mean of eight cells) was off from four measured ones by a factor of 12 (from the logarithms' root mean square), within the bar of 30, being about 12 times too low at 100 °C and 19 times too high at 400. Its activation energy was 54% (0.44 eV) over the slope through those four, which misses the bar of 25%, and the other methods' were 46 to 68% over. The search was widened after the first comparison, in which HSE06 had a factor of 14 and 61%. The four are from one study, by way of a later paper's figure, of films rich in H whose ratio we took to be 1:1:1, and don't lie on one line: deuterium's slope up to 200 °C is 0.89 eV, and H's from 300 °C is 1.29. In crystalline ZnO, where we set no bar as measured slopes disagree, HSE06's diffusivity at 300 °C was about 85 times two measured ones, which traps may lower. Models of films' anneals and transistors' drift that were built on like calculations have missed their tests against measurements.", "cell": {"atoms": "In24 Ga24 Zn24 O96", "side_Å": 13.43, "film's_density_g/cm³": 5.24}, "site": "cell 7, site 163, an O that was chosen at random, apart from its cell's others", "charges": [{"charge": "+1", "start": {"hydrogen_is": "a hydroxyl", "hydrogen": [{"nearest_O_Å": 0.975, "next_O_Å": 2.35, "between_those_O_Å": 3.3, "nearest_O's_metals": "Zn at 1.97 Å (4 O), In at 2.12 Å (4 O), In at 2.49 Å (6 O)", "Bader_charge_e": 0.6}]}, "search": "17 relaxations at neighbouring places, 28 NEBs and 36 saddles", "hops": [{"hop": "the proton moves to another O", "saddles_on_the_way": 1, "H_moves_Å": [1.48], "film's_change": {"furthest_move": "O by 0.46 Å"}, "saddle": {"its_unstable_mode_moves_most": "H", "hydrogen": [{"nearest_O_Å": 1.191, "next_O_Å": 1.29, "between_those_O_Å": 2.4, "nearest_O's_metals": "Zn at 1.92 Å (4 O), In at 2.07 Å (4 O), In at 2.35 Å (6 O)", "Bader_charge_e": 0.61}], "atoms_within_3.5_Å_of_the_moving_H_xyz": "H 0.00 0.00 0.00; O -0.08 -1.19 0.00; O 0.68 1.09 0.10; In 1.88 -0.48 1.08; Zn 0.50 -1.38 -1.83; O 0.21 -0.12 2.54; In -0.33 2.03 1.67; O -0.13 0.40 -2.63; Zn 0.47 2.05 -1.67; O -2.12 1.64 0.77; O 2.40 -0.97 -1.07; In -1.06 -2.95 0.45; Ga -1.90 -0.13 -2.87", "imaginary_wavenumber_cm⁻¹": 1071}, "end": {"hydrogen_is": "a hydroxyl", "hydrogen": [{"nearest_O_Å": 0.982, "next_O_Å": 2.0, "between_those_O_Å": 2.74, "nearest_O's_metals": "Zn at 2.13 Å (4 O), In at 2.15 Å (5 O), In at 2.31 Å (6 O)", "Bader_charge_e": 0.59}]}, "end_over_the_start_eV": {"r²SCAN": 0.22, "HSE06": 0.22, "DD-PBE0": 0.23, "HISS": 0.24, "HSE06, relaxed": 0.22}, "barrier_eV": {"r²SCAN": 0.62, "HSE06": 0.65, "DD-PBE0": 0.68, "HISS": 0.71, "HSE06, relaxed": 0.66}, "barrier's_range_across_methods": {"eV": 0.09, "percent_of_their_mean": 13}, "zero-point_change_eV": -0.12, "rates": {"100 °C": {"prefactor_THz": 250.0, "log10_of_the_rate_per_second": {"r²SCAN": 6.0, "HSE06": 5.6, "DD-PBE0": 5.3, "HISS": 4.8, "HSE06, relaxed": 5.5}, "range_in_decades": 1.2, "H's_rate_over_D's": 5.6}, "250 °C": {"prefactor_THz": 61.0, "log10_of_the_rate_per_second": {"r²SCAN": 7.8, "HSE06": 7.5, "DD-PBE0": 7.3, "HISS": 6.9, "HSE06, relaxed": 7.5}, "range_in_decades": 0.8, "H's_rate_over_D's": 3.2}, "400 °C": {"prefactor_THz": 31.0, "log10_of_the_rate_per_second": {"r²SCAN": 8.8, "HSE06": 8.6, "DD-PBE0": 8.4, "HISS": 8.2, "HSE06, relaxed": 8.6}, "range_in_decades": 0.7, "H's_rate_over_D's": 2.5}}}, {"hop": "the proton moves to another O", "saddles_on_the_way": 3, "H_moves_Å": [3.45], "film's_change": {"furthest_move": "O by 0.65 Å", "move_over_0.5_Å": "1 O and 1 Zn", "bonds_broken": "1 Zn–O"}, "saddle": {"its_unstable_mode_moves_most": "H", "hydrogen": [{"nearest_O_Å": 1.186, "next_O_Å": 1.28, "between_those_O_Å": 2.42, "nearest_O's_metals": "In at 2.21 Å (6 O), In at 2.24 Å (5 O), In at 2.27 Å (6 O)", "Bader_charge_e": 0.6}], "atoms_within_3.5_Å_of_the_moving_H_xyz": "H 0.00 0.00 0.00; O 1.08 0.05 0.48; O -1.02 0.38 -0.66; In 0.50 2.16 0.15; In 2.05 -0.50 -1.46; O 1.01 1.46 -1.89; In -2.54 -0.92 -0.33; Zn -0.91 0.89 -2.51; In 0.37 -2.82 0.61; O -1.35 -2.59 -0.57; O -1.24 2.24 1.61; O -0.12 -1.90 2.36; O 1.65 -2.47 -0.98; In 1.75 -0.59 2.56; O -2.83 -0.39 1.73", "imaginary_wavenumber_cm⁻¹": 925}, "end": {"hydrogen_is": "a hydroxyl", "hydrogen": [{"nearest_O_Å": 0.978, "next_O_Å": 2.03, "between_those_O_Å": 2.74, "nearest_O's_metals": "In at 2.24 Å (6 O), In at 2.26 Å (6 O), In at 2.33 Å (5 O)", "Bader_charge_e": 0.57}]}, "end_over_the_start_eV": {"r²SCAN": 0.46, "HSE06": 0.45, "DD-PBE0": 0.43, "HISS": 0.42, "HSE06, relaxed": 0.45}, "barrier_eV": {"r²SCAN": 0.65, "HSE06": 0.67, "DD-PBE0": 0.7, "HISS": 0.77, "HSE06, relaxed": 0.67}, "barrier's_range_across_methods": {"eV": 0.12, "percent_of_their_mean": 17}, "zero-point_change_eV": -0.12, "other_saddles_that_slow_it": [{"over_r²SCAN's_highest_eV": {"r²SCAN": -0.26, "HSE06": -0.24, "DD-PBE0": -0.24, "HISS": -0.24}, "imaginary_wavenumber_cm⁻¹": 60, "zero-point_change_eV": -0.02, "prefactor_THz": {"100 °C": 7.0, "250 °C": 6.4, "400 °C": 6.1}}], "rates": {"100 °C": {"prefactor_THz": 1300.0, "log10_of_the_rate_per_second": {"r²SCAN": 6.3, "HSE06": 6.0, "DD-PBE0": 5.6, "HISS": 4.7, "HSE06, relaxed": 6.1}, "range_in_decades": 1.6, "H's_rate_over_D's": 3.9}, "250 °C": {"prefactor_THz": 400.0, "log10_of_the_rate_per_second": {"r²SCAN": 8.3, "HSE06": 8.0, "DD-PBE0": 7.7, "HISS": 7.1, "HSE06, relaxed": 8.1}, "range_in_decades": 1.2, "H's_rate_over_D's": 2.6}, "400 °C": {"prefactor_THz": 220.0, "log10_of_the_rate_per_second": {"r²SCAN": 9.3, "HSE06": 9.1, "DD-PBE0": 8.9, "HISS": 8.4, "HSE06, relaxed": 9.2}, "range_in_decades": 0.9, "H's_rate_over_D's": 2.0}}, "notes": ["Its rates, and H's over D's (in r²SCAN), count the other saddle given too, while the barrier and the prefactor beside them are those of r²SCAN's highest alone. A height over it is from single points at both saddles, as the search left them, with spin tested only at a narrow gap. Relaxed HSE06 takes HSE06's."]}, {"hop": "the proton moves to another O", "saddles_on_the_way": 1, "H_moves_Å": [1.44], "film's_change": {"furthest_move": "Zn by 0.64 Å", "move_over_0.5_Å": "1 Zn and 1 O", "bonds_broken": "1 In–O and 2 Zn–O", "bonds_made": "2 Zn–O"}, "saddle": {"its_unstable_mode_moves_most": "H", "hydrogen": [{"nearest_O_Å": 1.225, "next_O_Å": 1.25, "between_those_O_Å": 2.4, "nearest_O's_metals": "Zn at 1.97 Å (4 O), In at 2.06 Å (4 O), In at 2.29 Å (6 O)", "Bader_charge_e": 0.61}], "atoms_within_3.5_Å_of_the_moving_H_xyz": "H 0.00 0.00 0.00; O 0.30 -0.94 0.72; O 0.08 0.62 -1.08; Zn 1.05 -1.32 -1.06; Ga -1.52 0.13 -1.92; O 1.55 1.83 1.12; Zn 0.89 2.44 -0.63; O -1.63 -1.69 -1.36; In 2.14 -0.09 1.79; O 2.78 -0.66 -0.31; O -1.70 1.89 1.51; In -0.75 -2.66 1.18; O -2.82 1.17 -1.24; O 0.54 0.22 3.30; In 0.06 2.33 2.46; Zn -2.15 2.74 -0.26", "imaginary_wavenumber_cm⁻¹": 1094}, "end": {"hydrogen_is": "a hydroxyl", "hydrogen": [{"nearest_O_Å": 0.983, "next_O_Å": 2.03, "between_those_O_Å": 2.74, "nearest_O's_metals": "Ga at 1.92 Å (4 O), Zn at 2.15 Å (4 O), Zn at 2.24 Å (4 O)", "Bader_charge_e": 0.61}]}, "end_over_the_start_eV": {"r²SCAN": 0.42, "HSE06": 0.44, "DD-PBE0": 0.44, "HISS": 0.42, "HSE06, relaxed": 0.44}, "barrier_eV": {"r²SCAN": 0.79, "HSE06": 0.83, "DD-PBE0": 0.86, "HISS": 0.9, "HSE06, relaxed": 0.83}, "barrier's_range_across_methods": {"eV": 0.11, "percent_of_their_mean": 13}, "zero-point_change_eV": -0.12, "rates": {"100 °C": {"prefactor_THz": 1500.0, "log10_of_the_rate_per_second": {"r²SCAN": 4.5, "HSE06": 3.9, "DD-PBE0": 3.6, "HISS": 3.0, "HSE06, relaxed": 4.0}, "range_in_decades": 1.5, "H's_rate_over_D's": 5.6}, "250 °C": {"prefactor_THz": 380.0, "log10_of_the_rate_per_second": {"r²SCAN": 7.0, "HSE06": 6.6, "DD-PBE0": 6.3, "HISS": 5.9, "HSE06, relaxed": 6.6}, "range_in_decades": 1.1, "H's_rate_over_D's": 3.3}, "400 °C": {"prefactor_THz": 190.0, "log10_of_the_rate_per_second": {"r²SCAN": 8.4, "HSE06": 8.1, "DD-PBE0": 7.9, "HISS": 7.5, "HSE06, relaxed": 8.1}, "range_in_decades": 0.8, "H's_rate_over_D's": 2.5}}}]}, {"charge": "−1", "start": {"hydrogen_is": "H on metal", "hydrogen": [{"nearest_O_Å": 2.554, "its_metals": "In at 1.83 Å (5 O), Zn at 2.01 Å (4 O)", "Bader_charge_e": -0.45}]}, "search": "82 relaxations at neighbouring places, 33 NEBs and 42 saddles", "ionising": "It can give electrons to the conduction band, as it becomes a hydroxyl. In r²SCAN the lowest such way found has its top 1.00 eV over the start. That is only an upper bound, and has no rate, since the band lies well over its true edge at this k-point.", "hops": [{"hop": "H moves among the metals", "saddles_on_the_way": 1, "H_moves_Å": [2.89], "film's_change": {"furthest_move": "Zn by 0.99 Å", "move_over_0.5_Å": "3 Zn", "bonds_broken": "1 In–O and 3 Zn–O", "bonds_made": "2 Zn–O"}, "saddle": {"its_unstable_mode_moves_most": "H", "hydrogen": [{"nearest_O_Å": 2.477, "its_metals": "Zn at 1.84 Å (4 O), Zn at 2.20 Å (3 O), In at 2.20 Å (4 O)", "Bader_charge_e": -0.5}], "atoms_within_3.5_Å_of_the_moving_H_xyz": "H 0.00 0.00 0.00; Zn -0.07 1.78 -0.47; Zn 0.23 -2.18 0.12; In -1.36 0.30 1.71; O -0.47 -1.58 1.85; O 0.08 1.07 -2.35; O -0.63 2.15 1.36; O 0.62 -1.95 -1.73; Zn 1.47 -0.32 -2.46; O 1.86 2.39 0.13; In 2.91 0.57 0.70; O -2.49 1.44 -1.04; O 2.69 -1.44 1.13; In -1.83 0.30 -2.78", "imaginary_wavenumber_cm⁻¹": 158}, "end": {"hydrogen_is": "H on metal", "hydrogen": [{"nearest_O_Å": 2.578, "its_metals": "Zn at 1.82 Å (3 O), In at 2.04 Å (5 O)", "Bader_charge_e": -0.5}]}, "end_over_the_start_eV": {"r²SCAN": -0.09, "HSE06": -0.12, "DD-PBE0": -0.14, "HISS": -0.21, "HSE06, relaxed": -0.12}, "barrier_eV": {"r²SCAN": 0.44, "HSE06": 0.48, "DD-PBE0": 0.5, "HISS": 0.53, "HSE06, relaxed": 0.49}, "barrier's_range_across_methods": {"eV": 0.09, "percent_of_their_mean": 18}, "zero-point_change_eV": -0.05, "rates": {"100 °C": {"prefactor_THz": 72.0, "log10_of_the_rate_per_second": {"r²SCAN": 7.9, "HSE06": 7.3, "DD-PBE0": 7.1, "HISS": 6.8, "HSE06, relaxed": 7.3}, "range_in_decades": 1.2, "H's_rate_over_D's": 1.6}, "250 °C": {"prefactor_THz": 56.0, "log10_of_the_rate_per_second": {"r²SCAN": 9.5, "HSE06": 9.1, "DD-PBE0": 8.9, "HISS": 8.7, "HSE06, relaxed": 9.0}, "range_in_decades": 0.8, "H's_rate_over_D's": 1.4}, "400 °C": {"prefactor_THz": 50.0, "log10_of_the_rate_per_second": {"r²SCAN": 10.4, "HSE06": 10.1, "DD-PBE0": 9.9, "HISS": 9.8, "HSE06, relaxed": 10.0}, "range_in_decades": 0.7, "H's_rate_over_D's": 1.3}}}, {"hop": "from H on metal to a hydroxyl", "saddles_on_the_way": 3, "H_moves_Å": [3.56], "film's_change": {"furthest_move": "Zn by 1.68 Å", "move_over_0.5_Å": "2 Zn and 4 O", "bonds_broken": "3 In–O and 3 Zn–O", "bonds_made": "1 In–O and 3 Zn–O"}, "saddle": {"its_unstable_mode_moves_most": "H", "hydrogen": [{"nearest_O_Å": 1.609, "its_metals": "In at 1.76 Å (3 O)", "Bader_charge_e": -0.1}], "atoms_within_3.5_Å_of_the_moving_H_xyz": "H 0.00 0.00 0.00; O 0.00 -1.57 0.37; In 0.50 1.67 0.18; Zn 1.87 -1.21 1.16; In -1.42 -1.13 1.82; Zn -0.82 -2.45 -1.18; O 0.75 1.54 -2.54; O 2.99 -0.69 -0.32; O -0.09 2.34 2.09; O -1.57 -1.18 -2.48; Zn -0.94 0.59 -3.14; O 2.41 2.45 -0.29; O -0.62 3.41 -0.48", "imaginary_wavenumber_cm⁻¹": 347}, "end": {"hydrogen_is": "a hydroxyl", "hydrogen": [{"nearest_O_Å": 0.969, "next_O_Å": 2.17, "between_those_O_Å": 2.7, "nearest_O's_metals": "Zn at 1.93 Å (4 O), Zn at 2.15 Å (4 O)", "Bader_charge_e": 0.56}], "trapped_electrons": {"of_the_highest_filled_level": "In with 3 O has 18% (and gains 0.61 e), In with 3 O has 15% (and gains 0.47 e)", "closest_of_those_metals": "In–In at 2.85 Å, against 3.34 in the perfect film"}}, "end_over_the_start_eV": {"r²SCAN": -0.61, "HSE06": -0.77, "DD-PBE0": -0.74, "HISS": -0.75, "HSE06, relaxed": -0.78}, "barrier_eV": {"r²SCAN": 0.72, "HSE06": 0.73, "DD-PBE0": 0.83, "HISS": 0.91, "HSE06, relaxed": 0.73}, "barrier's_range_across_methods": {"eV": 0.2, "percent_of_their_mean": 25}, "zero-point_change_eV": -0.11, "rates": {"100 °C": {"prefactor_THz": 6700.0, "log10_of_the_rate_per_second": {"r²SCAN": 6.1, "HSE06": 6.0, "DD-PBE0": 4.7, "HISS": 3.5, "HSE06, relaxed": 5.9}, "range_in_decades": 2.6, "H's_rate_over_D's": 1.5}, "250 °C": {"prefactor_THz": 4100.0, "log10_of_the_rate_per_second": {"r²SCAN": 8.7, "HSE06": 8.6, "DD-PBE0": 7.7, "HISS": 6.8, "HSE06, relaxed": 8.6}, "range_in_decades": 1.9, "H's_rate_over_D's": 1.4}, "400 °C": {"prefactor_THz": 3300.0, "log10_of_the_rate_per_second": {"r²SCAN": 10.1, "HSE06": 10.1, "DD-PBE0": 9.3, "HISS": 8.7, "HSE06, relaxed": 10.0}, "range_in_decades": 1.5, "H's_rate_over_D's": 1.3}}, "notes": ["Its prefactor is unusually large, as the modes are much softer at the saddle. The harmonic rate may be too high, or another of its saddles may limit it."]}], "notes": ["It also shifts to and from a neighbouring place, over less than 0.2 eV and with too low a barrier back to count as a hop."]}], "note_on_the_runs": "A run of rough relaxations has up to four, with the time of all and the steps of the longest.", "run_times": ["rough r²SCAN relaxations of a search, in our DFT code, 29 runs (169 atoms): 106 to 553 s each on 8 vCPUs (AMD EPYC, Intel Xeon).", "rough r²SCAN bands, with their saddles and descents, in our DFT code, 61 runs (169 atoms): 140 to 2,808 s each on 8 vCPUs (AMD EPYC, Intel Xeon).", "r²SCAN saddle search and single point, in our DFT code, 6 runs (169 atoms): 256 to 388 s each on 8 vCPUs (AMD EPYC).", "single points in HSE06, DD-PBE0, HISS, with the search for lower states, in our DFT code, 10 runs (169 atoms): 38 to 58 s each on one H200.", "HSE06 saddle search and single point, in our DFT code, 5 runs (169 atoms): 29 to 41 s each on one H200.", "r²SCAN relaxation and single point, in our DFT code, 5 runs (169 atoms): 250 to 287 s each on 8 vCPUs (AMD EPYC, Intel Xeon).", "HSE06 relaxation and single point, in our DFT code, 5 runs (169 atoms): 23 to 33 s each on one H200.", "the whole cell's rough r²SCAN force constants, by finite differences, in our DFT code, 7 runs (169 atoms): 168 to 208 s each on one H200.", "the whole cell's rough r²SCAN force constants, by finite differences, in our DFT code (169 atoms): 187 s on one H100.", "single points in r²SCAN, HSE06, DD-PBE0, HISS, with the search for lower states, in our DFT code, 2 runs (169 atoms): 48 to 58 s each on one H100."]}